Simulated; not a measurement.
{"material": "amorphous Y₄₄Zr₃₆Ta₂₀ oxide", "family": "amorphous high-κ oxides", "design": {"base": "Y", "second": "Zr", "second_percent": 36, "third": "Ta", "third_percent": 20, "fourth": null, "fourth_percent": 0, "nitrogen": 0}, "nominal_atomic_percent": {"O": 65.28, "Ta": 6.94, "Y": 15.28, "Zr": 12.5}, "method": "One cell of this glass, which learned potentials quenched from the melt and DFT then relaxed. One cell's values scatter about the glass's. Springs kept the hot anions from pairing. So fast a quench leaves more disorder than a real glass has, and the composition may really crystallise or unmix. VASP then calculated the cells in r²SCAN+rVV10 at one k-point, without spin. A cell counts as relaxed if no force is over 0.15 eV/Å. A learned potential proposes how the ions follow a strain or a field, and directions in which it slides are pinned. That can leave one cell's modulus a fifth too high. The moduli are Voigt's averages, an upper bound. Neighbours are counted within 1.32 times the cation's usual distance to its three nearest anions, and their means are over the cations. The mean bond length averages each kind of bond's median. The formation energy is from the elements' crystals and molecules, whose runs had their own cutoff and k-meshes, with no correction. The electrons' responses are plain r²SCAN's. The spectrum is of independent electrons on a finer mesh, with the empty bands raised by HSE06's shift. Tauc's line is fitted where α is 30,000 to 200,000 per cm, and no gap is given where it ends well below the cells' lowest transitions. The index is at 633 nm, from ε∞ in a finite field, with that spectrum's dispersion.", "check_against_measurements": {"summary": "Against measurements on dense films and bulk glasses of oxides and oxynitrides, this method's mean error, and its root-mean-square error in a change, were: density 1% low and 5% (45 cases); Young's modulus 18% low and 21% (29 cases); index 1% high and 3% (34 cases); dielectric constant κ 3% low and 37% (76 cases); Tauc gap 13% low and 23% (31 cases, and 1 with no value). Over amorphous materials of all sorts, they were 1% high and 2% for 50 bond lengths, and 1% high and 13% for 53 coordination numbers. No formation energy or thermal conductivity was compared.", "properties": {"density": {"bar": "met", "least_change_taken_as_resolved": "12%"}, "Young's modulus": {"bar": "missed, with an error in a change of 21% (23% among films), against a bar of 11% and 64% for predicting no change", "least_change_taken_as_resolved": "26%"}, "refractive index": {"bar": "missed, with an error in a change of 4.1% among films, against a bar of 3.5% and 19% for predicting no change", "least_change_taken_as_resolved": "7%"}, "dielectric constant κ": {"bar": "missed, with an error in a change of 37% (45% among films), against a bar of 15% and 90% for predicting no change", "least_change_taken_as_resolved": "57%"}, "Tauc gap": {"bar": "missed, with an error in a change of 23%, against a bar of 9% and 39% for predicting no change", "least_change_taken_as_resolved": "26%"}, "mean bond length": {"bar": "missed, with an error in a change of 2.7% among films, against a bar of 2% and 22% for predicting no change", "least_change_taken_as_resolved": "4%"}, "mean coordination number": {"bar": "missed, with an error in a change of 13% (15% among films), against a bar of 10% and 69% for predicting no change", "least_change_taken_as_resolved": "17%"}}}, "known_limit": "In the comparison with measurements, five of nine films with much La or Zr had a calculated κ of 1.6 to 1.8 times the measured one, though two of LaLuO₃ had a third too little. So a rise in κ that comes from adding either may not be real.", "atoms_in_the_cell": {"O": 64, "Ta": 7, "Y": 15, "Zr": 12}, "density_g_per_cm3": 6.503, "youngs_modulus_gpa": 155.891, "mean_coordination": 7.088, "mean_bond_length_angstrom": 2.211, "formation_energy_ev_per_atom": -3.676, "static_dielectric_constant": 25.208, "refractive_index": 2.163, "tauc_gap_ev": 4.932, "bulk_modulus_gpa": 136.958, "shear_modulus_gpa": 59.487, "electronic_dielectric_constant": 4.519, "hse06_gap_between_levels_at_gamma_ev": 4.86, "failures": [], "structure_from_the_learned_potential": {"cubic_cell_side_angstrom": 10.745, "positions_angstrom": {"O": [[4.822, 6.452, 2.456], [8.389, 5.319, 3.955], [0.208, 2.141, 4.451], [8.962, 9.696, 5.377], [10.491, 3.759, 0.329], [2.044, 0.523, 5.589], [10.537, 4.134, 5.795], [8.892, 0.712, 3.31], [2.397, 5.911, 5.843], [6.983, 9.368, 0.773], [2.957, 1.605, 2.886], [5.386, 1.597, 0.015], [8.618, 6.475, 9.062], [7.766, 3.901, 8.445], [4.548, 10.356, 5.172], [7.703, 4.073, 5.887], [10.289, 9.147, 0.6], [7.831, 9.127, 2.968], [6.602, 9.969, 6.766], [7.657, 6.638, 1.387], [8.113, 6.837, 6.209], [10.667, 0.727, 6.768], [2.182, 9.711, 1.601], [7.947, 1.164, 0.558], [2.666, 6.872, 0.176], [10.329, 4.016, 2.859], [4.848, 4.72, 9.788], [2.444, 4.073, 0.431], [2.015, 8.861, 6.246], [0.408, 9.407, 3.651], [0.144, 0.347, 9.328], [10.575, 6.372, 0.224], [10.684, 0.905, 1.346], [4.283, 7.71, 5.166], [10.597, 3.558, 8.417], [6.686, 7.235, 3.993], [5.481, 8.248, 8.657], [8.381, 9.231, 9.231], [3.783, 10.281, 7.707], [4.392, 9.778, 10.419], [8.255, 1.613, 5.741], [2.917, 3.055, 5.773], [5.106, 3.739, 1.709], [7.679, 1.213, 8.485], [10.318, 6.681, 2.808], [5.906, 5.816, 7.077], [4.888, 9.125, 2.605], [2.277, 1.581, 7.948], [5.586, 1.989, 5.417], [4.915, 2.603, 7.775], [2.382, 1.289, 0.191], [10.737, 8.763, 7.8], [1.957, 9.235, 9.631], [7.492, 2.998, 3.039], [5.813, 1.211, 2.666], [2.762, 4.711, 3.267], [5.183, 7.151, 0.134], [0.443, 6.33, 8.395], [2.229, 7.316, 3.472], [5.005, 4.96, 4.845], [7.803, 3.872, 0.554], [2.429, 4.234, 8.495], [3.157, 7.267, 8.078], [10.734, 6.891, 5.694]], "Ta": [[3.78, 6.306, 3.999], [1.089, 10.65, 0.186], [6.62, 2.544, 1.375], [6.897, 5.788, 5.252], [6.368, 8.008, 2.063], [1.395, 7.226, 6.923], [3.749, 8.139, 9.783]], "Y": [[2.734, 9.508, 4.119], [3.628, 2.649, 9.623], [4.397, 2.977, 3.728], [9.038, 2.607, 9.803], [1.235, 2.691, 1.953], [6.434, 10.34, 9.654], [1.051, 7.772, 1.63], [4.16, 0.25, 1.502], [9.061, 7.771, 4.335], [6.858, 0.223, 4.537], [9.31, 5.188, 7.351], [8.838, 10.343, 7.424], [0.756, 5.406, 4.219], [6.504, 6.149, 9.216], [3.94, 4.789, 7.081]], "Zr": [[8.979, 3.196, 4.346], [1.0, 2.547, 6.469], [0.95, 4.782, 9.774], [9.238, 5.302, 1.549], [9.868, 7.925, 9.509], [1.52, 10.375, 7.745], [4.09, 5.356, 0.767], [4.928, 8.908, 6.74], [6.928, 2.561, 7.131], [10.412, 0.174, 4.641], [3.874, 1.212, 6.387], [8.791, 10.388, 1.581]]}}, "structure_relaxed_by_dft": {"cubic_cell_side_angstrom": 10.641, "positions_angstrom": {"O": [[4.791, 6.403, 2.481], [8.347, 5.328, 3.894], [0.237, 2.106, 4.37], [8.695, 9.609, 5.292], [10.248, 3.707, 0.34], [1.971, 0.542, 5.637], [10.4, 4.098, 5.684], [8.71, 0.783, 3.233], [2.398, 5.873, 5.759], [6.749, 9.412, 0.778], [2.954, 1.36, 2.989], [5.344, 1.577, 10.588], [8.553, 6.48, 8.901], [7.816, 3.848, 8.275], [4.455, 10.189, 5.169], [7.618, 4.063, 5.722], [10.208, 9.05, 0.631], [7.804, 9.038, 2.849], [6.441, 9.889, 6.837], [7.548, 6.567, 1.257], [7.994, 6.859, 6.15], [10.473, 0.763, 6.724], [2.191, 9.59, 1.611], [7.907, 1.246, 0.485], [2.58, 6.735, 0.172], [10.352, 3.985, 2.855], [4.693, 4.637, 9.762], [2.328, 3.984, 0.492], [2.233, 8.765, 6.184], [0.32, 9.352, 3.662], [0.126, 0.389, 9.264], [10.456, 6.311, 0.207], [10.586, 0.863, 1.376], [4.704, 7.239, 5.39], [10.552, 3.529, 8.28], [6.711, 7.182, 3.855], [5.416, 8.153, 8.614], [8.352, 9.207, 9.262], [3.704, 10.262, 7.756], [4.264, 9.66, 10.322], [8.169, 1.617, 5.6], [2.887, 3.036, 5.714], [5.022, 3.685, 1.714], [7.578, 1.209, 8.341], [10.231, 6.583, 2.757], [5.989, 5.512, 7.15], [4.85, 9.073, 2.697], [2.206, 1.623, 7.927], [5.534, 1.912, 5.349], [4.864, 2.59, 7.711], [2.394, 1.256, 0.264], [0.014, 8.701, 7.623], [1.853, 9.066, 9.544], [7.814, 3.3, 2.54], [5.894, 1.354, 2.649], [2.785, 4.701, 3.186], [5.112, 7.052, 0.198], [0.486, 6.295, 8.309], [2.308, 7.374, 3.523], [4.983, 4.797, 4.787], [7.47, 3.994, 0.172], [2.391, 4.241, 8.441], [3.172, 7.161, 7.979], [10.622, 6.832, 5.632]], "Ta": [[3.76, 6.249, 4.037], [1.101, 10.51, 0.207], [6.578, 2.591, 1.196], [6.753, 5.793, 5.256], [6.285, 7.918, 2.023], [1.391, 7.206, 6.84], [3.729, 7.991, 9.712]], "Y": [[2.602, 9.697, 3.971], [3.544, 2.622, 9.543], [4.357, 2.902, 3.711], [9.038, 2.497, 9.569], [1.211, 2.585, 2.003], [6.289, 10.205, 9.422], [1.048, 7.663, 1.631], [4.253, 0.218, 1.482], [8.972, 7.685, 4.241], [6.734, 0.098, 4.491], [9.233, 5.212, 7.213], [8.696, 10.188, 7.361], [0.773, 5.36, 4.172], [6.601, 5.742, 9.384], [3.93, 4.802, 7.082]], "Zr": [[8.915, 3.174, 4.253], [0.976, 2.556, 6.448], [0.904, 4.758, 9.744], [9.005, 5.12, 1.64], [9.834, 7.846, 9.439], [1.487, 10.312, 7.669], [3.969, 5.272, 0.866], [4.745, 8.785, 6.738], [6.85, 2.58, 7.002], [10.154, 0.226, 4.606], [3.837, 1.219, 6.38], [8.667, 10.311, 1.491]]}}, "run_times": ["melt and quench on the learned potential PET-MAD-S 1.6 (with VASP's single points, to correct its pressure), 6 runs (98 to 101 atoms): 6,277 to 9,563 s each on 4 vCPUs (AMD EPYC).", "r²SCAN+rVV10 relaxation in VASP, 6 runs (98 to 101 atoms): 315 to 817 s each on 16 vCPUs (AMD EPYC, Intel Xeon).", "r²SCAN response to a field in VASP, 4 runs (98 to 101 atoms): 1,273 to 3,296 s each on 16 vCPUs (AMD EPYC, Intel Xeon).", "r²SCAN+rVV10 force constants in VASP, 4 runs (98 to 101 atoms): 484 to 949 s each on 16 vCPUs (AMD EPYC).", "r²SCAN+rVV10 elastic constants in VASP, 6 runs (98 to 101 atoms): 703 to 3,367 s each on 16 vCPUs (AMD EPYC, Intel Xeon).", "HSE06 levels in VASP, 4 runs (98 to 101 atoms): 220 to 342 s each on 16 vCPUs (AMD EPYC, Intel Xeon).", "r²SCAN optical spectrum in VASP, 4 runs (98 to 101 atoms): 616 to 1,073 s each on 16 vCPUs (AMD EPYC, Intel Xeon)."]}